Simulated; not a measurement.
{"property": "capture of carriers at a defect's level", "host": "β-Ga₂O₃", "formula": "Ga2O3", "space_group": "C2/m", "defect": "S on a site of O next to an interstitial O", "symbol": "S_O–O_i", "level": "(-1/-2)", "lies_on": "site 1 of O's 3 kinds (3 Ga at a mean 1.91 Å in the crystal)", "method": "Every value is calculated by DFT, and not measured, in our plane-wave PAW DFT code. Each is under its method's name: the screened hybrid HSE06; DD-r²SCAN, which is r²SCAN with a share of 1/ε∞ = 0.265 of unscreened exact exchange; the middle-range hybrid HISS; or plain r²SCAN, whose gap is too narrow. The cell has 170 sites, on r²SCAN's lattice, with one mean-value k-point and smooth cutoffs centred on 510 eV (HSE06 and HISS) and 540 eV (DD-r²SCAN and r²SCAN). Each charge's start came from a search of many sites, shapes and spins in r²SCAN and HSE06, on an earlier build. HSE06 relaxed those starts. To find two states that a downhill path joins, one charge's structure is then given the other charge and relaxed. Each method relaxed both states at those spins, and followed each along the line through the minima, with closed shells kept unpolarised. Lower electronic states were searched for at both minima's structures, and not at the other points. The points take a looser SCF tolerance than the default, which moved a test's energy by under 0.2 meV. Where the carrier leaves its orbital on the defect, the difference of the two curves is extended as a straight line. Levels have Kumagai and Oba's correction (Phys. Rev. B 89, 195205), and count from that method's own band edges. The ions beyond the cell are added, as a second vibration that a point charge displaces, to the relaxation energies, Huang–Rhys factors, light, barriers and cross-sections. Cross-sections follow Alkauskas, Yan and Van de Walle (Phys. Rev. B 90, 075202), on each method's anharmonic curves. All take HSE06's electron–phonon coupling with the bands within 26 meV of the edge, uncorrected for the cell's charge, and a point charge's Sommerfeld factor at HSE06's harmonic mean mass. That analysis is by our own code. There is no spin–orbit coupling, dispersion term, vibrational entropy or narrowing of the gap by vibrations.", "lab_check": {"result": "This kind missed most of the marks that were set before it was compared with measurements. Only its levels passed. The figures are HSE06's, mostly for Si, Ge and GaN, and no gate oxide or silicon nitride was checked.", "levels": "Passed in HSE06 and DD-r²SCAN, and missed in the other two. 55 of 57 were found, and missed by 0.13 eV on average (10% of the gap), and by up to 0.67. DD-r²SCAN's missed by 0.13, HISS's by 0.18 and r²SCAN's by 0.28. Differences within a host missed by 0.14 eV, which is 90% of their mean size, though those over 0.2 eV had the right sign in 93% of pairs. The only three in oxides (Ga₂O₃ and ZnO) were all about 0.4 eV too shallow (34 to 71% of their depth). HSE06's gaps of GaN and AlN are 8% too narrow, and the other hybrids' 5 to 16% too wide. Oxides' gaps may be further off.", "relaxation_energies": "Missed. 20 were too large by 0.17 eV on average (53% of the measured mean), as an offset and not a factor, and the other hybrids' were larger still. In GaN about 0.07 eV of that comes from how the measured ones are defined. Changes within a host were good to 28%, and those over 0.1 eV had the right sign in 96% of pairs. Ten phonon energies were 37% too low, largely as they leave out the ions beyond the cell.", "light": "Missed. All 16 energies were too low, by 0.45 eV on average (17%; DD-r²SCAN's missed by 12% and HISS's by 11%) and by up to 1.3 in ZnO, though changes over 0.2 eV within a host all had the right sign. Ten widths in GaN were within 11% on average, but their order was unreliable.", "cross_sections": "Missed badly. 30 of 44 got a value. The 16 that release under three times their relaxation energy were off by a median factor of 10, and by up to 10⁵. The other 14 were off by a median factor of about 6,000, and by up to 10¹⁰ or more, nearly all too low, as were all 7 at attractive centres.", "barriers": "Missed. The cross-sections' own had a value for only 11, which missed by 0.02 eV on average, or as much as their size. Of the 16 classical barriers on the curves, 8 were under 0.1 eV, and the rest were 0.12 to 2.3 eV. So a high barrier or a small cross-section here doesn't show that the real capture is slow."}, "known_error": "A random sample, of 69 levels of 25 defects, was repeated in HSE06 in a cell about twice as large, at one k-point. In gaps over 2 eV the levels moved by 0.3% of the gap on average, the relaxation energies by 1.5% of their mean and the barriers by 5% of theirs. In narrower gaps those were 1.3%, 7% and 27%, the last mostly in a few cases. Cross-sections typically moved under twofold, but at worst by over 10⁵ (in Ge). By the later, fuller set of those repeats, about one in nine distances between the minima, and one in seven Huang–Rhys factors, moved by 10% or more. Searching 26 crossings in all coordinates changed their barriers by about 20% of their mean, and lowered 5 by over 0.1 eV. In a small cell, VASP's HSE06 repeated 172 sums of the two relaxation energies to 0.3% of their mean in the wider gaps, and to 0.5% in the narrower. In one more it ended in another electronic state, and was 55% higher. A barrier that rests on an extended curve is rough. Searching 61 defects again, with three times the random moves, found a lower state at 7 of their 183 stable charges (4%).", "definitions": "Q is the mass-weighted distance along the straight line from the higher charge's minimum (x = 0) to the lower's (x = 1). A charge's relaxation energy is its energy at the other's structure above its own minimum. Its phonon energy is from the cell's curvature along Q about that minimum, and its Huang–Rhys factor counts the phonons in its relaxation. A barrier on the curves is the least classical energy at which the two states meet, with the carrier at its band's edge. Tunnelling or a crossing off the line can make a real activation energy far lower, and a repulsive centre's field adds to it. Marcus's is (released − λ)²/4λ, for the mean relaxation energy λ, where the two are within twofold. A capture is inverted if it releases more than the final charge's relaxation energy. Light's energies are vertical ones, between the level and that band's edge. They're given where they lie in the gap and both charges keep the carrier on the defect, and don't show that it glows. A width is at half height, for a Gaussian. It takes one vibration along the line for all those in the cell, and so is narrower than they would give wherever soft and stiff ones both take part. A cross-section is for direct capture by many phonons alone, into one final structure, and is the coefficient over √(3kT/m), with the density-of-states mass. It leaves out capture through excited or hydrogen-like states, other vibrations, Auger capture and light, so a real one can be far larger. The carrier is taken to be in its band, though many oxides trap holes by themselves. A host's atom between the sites, with an empty site beside it, has sometimes just swung aside by about 1 Å, with its bonds whole. A small v is a vacancy.", "notes_with_values_in_HSE06_unless_they_name_another_method": ["In this host HSE06 traps a hole with no defect, about 0.24 eV from its band's edge. So a defect binds one only by as much as its level is deeper than that.", "Some of these results are doubtful; see the notes after them."], "band_gap_eV": {"HSE06": 4.21, "DD-r²SCAN": 5.54, "HISS": 5.39, "r²SCAN": 3.02}, "level_above_valence_band_eV": {"HSE06": 3.49, "DD-r²SCAN": 4.28, "HISS": 4.18, "r²SCAN": 2.66}, "distance_between_the_minima_u½Å": {"HSE06": 3.19, "DD-r²SCAN": 2.89, "HISS": 2.82, "r²SCAN": 3.43}, "longest_move_of_an_atom_Å": {"HSE06": 0.35, "DD-r²SCAN": 0.3, "HISS": 0.28, "r²SCAN": 0.39}, "part_of_each_relaxation_energy_from_ions_beyond_the_cell_eV": 0.3, "states": [{"charge": -1, "net_spin_μB": 1, "structure_in_HSE06": "One O lies between the sites, with 3 Ga at 1.88 to 2.07 Å, 1 S at 2.15 Å and 1 O at 2.30 Å. One S lies 0.96 Å from a 3-fold site of O, with 3 O at 2.15 to 2.66 Å and 3 Ga at 2.27 to 2.45 Å. Those two atoms are 2.15 Å apart.", "relaxation_energy_eV": {"HSE06": 1.44, "DD-r²SCAN": 1.52, "HISS": 1.55, "r²SCAN": 1.31}, "phonon_energy_meV": {"HSE06": 31, "DD-r²SCAN": 35, "HISS": 37, "r²SCAN": 28}, "Huang_Rhys_factor": {"HSE06": 40.0, "DD-r²SCAN": 38.0, "HISS": 38.0, "r²SCAN": 40.0}}, {"charge": -2, "net_spin_μB": 0, "structure_in_HSE06": "One O lies between the sites, with 3 Ga at 1.87 to 1.90 Å and 1 O at 2.29 Å. One S lies 0.93 Å from a 3-fold site of O, with 5 Ga at 2.27 to 2.69 Å and 5 O at 2.47 to 2.81 Å. Those two atoms are 2.47 Å apart.", "relaxation_energy_eV": {"HSE06": 1.62, "DD-r²SCAN": 1.77, "HISS": 1.83, "r²SCAN": 1.4}, "phonon_energy_meV": {"HSE06": 35, "DD-r²SCAN": 40, "HISS": 41, "r²SCAN": 31}, "Huang_Rhys_factor": {"HSE06": 42.0, "DD-r²SCAN": 41.0, "HISS": 41.0, "r²SCAN": 39.0}}], "electron_capture": {"reaction": "S_O–O_i(-1) + e⁻ → S_O–O_i(-2)", "centre": "repulsive", "energy_released_eV": {"HSE06": 0.72, "DD-r²SCAN": 1.26, "HISS": 1.21, "r²SCAN": 0.36}, "barrier_on_the_curves_eV": {"DD-r²SCAN": 0.04, "HISS": 0.05}, "Marcus's_barrier_eV": {"HSE06": 0.11, "DD-r²SCAN": 0.02, "HISS": 0.03, "r²SCAN": 0.18}, "absorbed_light_that_frees_the_carrier_eV": {"HSE06": 2.16, "DD-r²SCAN": 2.77, "HISS": 2.76, "r²SCAN": 1.67}, "direct_multiphonon_cross_section_at_300_K_cm²": {"HSE06": 1.9e-19, "DD-r²SCAN": 4.8e-18, "HISS": 2.7e-18, "r²SCAN": 7.5e-21}, "its_range_among_the_hybrids_in_decades": 1.4, "in_HSE06": {"coupling_eV_per_u½Å": 0.0096, "coupling_taken_at": "S_O–O_i(-2)", "Sommerfeld_factor_at_300_K": 0.029, "coefficient_at_300_K_cm³_per_s": 4.3e-12, "cross_section_cm²": {"150 K": 8.9e-21, "450 K": 8.1e-19}, "its_activation_energy_near_300_K_eV": 0.1}}, "hole_capture": {"reaction": "S_O–O_i(-2) + h⁺ → S_O–O_i(-1)", "centre": "attractive", "energy_released_eV": {"HSE06": 3.49, "DD-r²SCAN": 4.28, "HISS": 4.18, "r²SCAN": 2.66}, "barrier_rests_on_an_extended_curve_in": "HSE06, DD-r²SCAN, HISS and r²SCAN", "Marcus's_barrier_eV": {"HSE06": 0.62, "DD-r²SCAN": 1.06, "HISS": 0.91, "r²SCAN": 0.31}, "emitted_light_eV": {"HSE06": 2.04, "DD-r²SCAN": 2.77, "HISS": 2.63, "r²SCAN": 1.35}, "its_width_at_0_K_eV": {"HSE06": 0.54, "DD-r²SCAN": 0.58, "HISS": 0.59, "r²SCAN": 0.5}, "doubts_on_the_cross_section": "With the coupling at S_O–O_i(-2) instead, HSE06 gives 8.5e-23 cm². An attractive centre often captures much faster through its hydrogen-like states.", "direct_multiphonon_cross_section_at_300_K_cm²": {"HSE06": 1.4e-21, "DD-r²SCAN": "under 1e-24", "HISS": "under 1e-24", "r²SCAN": 3.9e-17}, "in_HSE06": {"coupling_eV_per_u½Å": 0.041, "coupling_taken_at": "S_O–O_i(-1)", "Sommerfeld_factor_at_300_K": 56.0, "coefficient_at_300_K_cm³_per_s": 8.7e-15, "cross_section_cm²": {"150 K": 1.4e-22, "450 K": 2.5e-20}, "its_activation_energy_near_300_K_eV": 0.15}}, "agreement_between_methods": {"the_level_lies": {"in the gap's upper half": "HSE06, DD-r²SCAN, HISS and r²SCAN"}, "the_lower_barrier_on_the_curves_is": {"the electron's": "HSE06, DD-r²SCAN, HISS and r²SCAN"}, "the_electron's_capture_is": {"not inverted": "HSE06, DD-r²SCAN, HISS and r²SCAN"}, "the_hole's_capture_is": {"inverted": "HSE06, DD-r²SCAN, HISS and r²SCAN"}, "range_of_λ_among_the_hybrids_as_percent_of_its_mean": 10}, "atoms_in_HSE06": {"orbital_that_takes_the_carrier": "By Löwdin's projections at x = 0.5 and one k-point, which can make like atoms differ, it has 38% on S1 (mostly p), 30% on O1 (mostly p) and 10% on O3 (mostly p), and 1% on the half of the atoms that is furthest from the defect.", "bonds_and_near_distances_that_change_most_Å_from_-1_to_-2": ["S1–O1 2.15 → 2.47", "Ga1–S1 2.873 → 2.637", "O1–Ga3 2.068 → 1.874", "Ga6–S1 2.861 → 2.687", "Ga1–O4 2.071 → 2.209", "Ga5–S1 2.450 → 2.349", "Ga1–O5 1.982 → 2.081"], "columns": "atom | place at x = 0, in Å from the defect's middle | move to x = 1, in Å | moments at x = 0 and 1, in μB | Bader charges likewise", "nearest_atoms": ["S1 | -0.97 0.47 0.04 | -0.05 -0.16 -0.13 | 0.38 0.00 | -0.71 -1.03", "O1 | 0.97 -0.47 -0.04 | 0.31 -0.12 0.12 | 0.32 0.00 | -1.19 -1.35", "Ga1 | 0.37 -1.62 -1.40 | 0.04 0.09 0.08 | 0.01 0.00 | 2.04 2.00", "Ga3 | 2.88 -0.06 -0.70 | 0.03 -0.04 0.03 | 0.01 0.00 | 2.00 2.00", "Ga4 | 0.24 1.70 -1.44 | -0.01 -0.05 0.02 | 0.02 0.00 | 1.94 1.92", "O2 | 2.35 -1.71 -1.39 | 0.04 -0.02 -0.18 | 0.03 0.00 | -1.33 -1.34", "O3 | -2.92 1.59 1.14 | -0.05 0.02 0.06 | 0.11 0.00 | -1.31 -1.34", "Ga6 | -2.94 -1.47 -0.69 | 0.00 0.01 -0.02 | 0.00 0.00 | 1.97 1.97", "O4 | -1.61 -1.54 -2.01 | -0.06 -0.02 -0.07 | 0.00 0.00 | -1.34 -1.34", "O5 | 0.40 -3.06 -2.77 | -0.01 0.01 0.02 | 0.00 0.00 | -1.35 -1.34"]}, "curves_in_HSE06": {"columns": "x | Q in u½Å | the cell's energy in eV above its own minimum, of S_O–O_i(-1) | of S_O–O_i(-2). Brackets mark a point that the curve leaves out, as one charge's electrons are changing their state there or before it, and a dash one that wasn't obtained.", "points": ["-2.02 | -6.45 | (2.387) | –", "-1.18 | -3.75 | (0.875) | –", "-0.71 | -2.27 | 0.574 | (2.404)", "-0.34 | -1.10 | 0.141 | (2.023)", "0.00 | 0.00 | 0.000 | 1.325", "0.25 | 0.80 | 0.074 | 0.780", "0.50 | 1.60 | 0.294 | 0.355", "0.75 | 2.40 | 0.654 | 0.090", "1.00 | 3.19 | 1.147 | 0.000", "1.31 | 4.19 | 1.939 | 0.145", "1.63 | 5.22 | (2.924) | 0.604", "1.96 | 6.27 | – | 1.403", "2.30 | 7.36 | – | 2.601"]}, "host_crystal": {"primitive_cell_Å": ["0.0000 3.0398 0.0000", "-1.3888 0.0000 5.6410", "6.1283 -1.5199 0.0022"], "supercell_matrix": [[-2, -2, -1], [-4, 1, 0], [1, -1, -2]], "nearest_image_Å": 12.6, "means_over_directions_in_r²SCAN": {"optical_permittivity": 3.78, "static_permittivity": 11.0, "mean_longitudinal_optical_phonon_meV": 80}, "masses_of_one_band_and_valley_in_HSE06": {"electron": {"density_of_states": 0.27, "harmonic_mean": 0.27}, "hole": {"density_of_states": 3.7, "harmonic_mean": 3.6}}}, "notes_on_the_results": {"notes_with_values_in_HSE06_unless_they_name_another_method": ["S_O–O_i(-1) is never the lowest charge (a negative U), by at least 1.02 eV: 0 and -2 are equal at 4.11 eV from the valence band's edge, though their lowest states and its own aren't all on one kind of site.", "This S_O–O_i(-2) lies 0.41 eV above the lowest that was found at that charge, which lies on site 2 of O's 3 kinds (4 Ga at a mean 2.01 Å in the crystal). The level between the two charges' lowest states, which needs a change of site, is at 3.08 eV from the valence band's edge.", "In the search for starts this pair at -1 and -2 lay above its separated parts at every Fermi level, so there it isn't bound, and would last only while they can't move.", "In r²SCAN the curves leave out one or more points at or between the minima, from where the energy or slope breaks from their trend, so barriers beyond that are less sure."]}, "run_times": ["HSE06 relaxation and search for lower electronic states in our DFT code, 4 runs (171 atoms): 25 to 49 s each on one H100.", "HSE06 in our DFT code: both charges' relaxations, the points of both curves, and the searches for lower electronic states (171 atoms): 178 s on one H100.", "HSE06 relaxation of the perfect supercell, and band edges in the primitive cell, in our DFT code (170 atoms): 19 s on one H200.", "HSE06 electron–phonon couplings with the band edges in our DFT code (171 atoms): 158 s on one H100.", "DD-r²SCAN in our DFT code: both charges' relaxations, the points of both curves, and the searches for lower electronic states (171 atoms): 295 s on one H100.", "DD-r²SCAN relaxation of the perfect supercell, and band edges in the primitive cell, in our DFT code (170 atoms): 17 s on one H200.", "HISS in our DFT code: both charges' relaxations, the points of both curves, and the searches for lower electronic states (171 atoms): 274 s on one H100.", "HISS relaxation of the perfect supercell, and band edges in the primitive cell, in our DFT code (170 atoms): 51 s on one H200.", "r²SCAN in our DFT code: both charges' relaxations, the points of both curves, and the searches for lower electronic states (171 atoms): 1,077 s on 32 vCPUs (AMD EPYC 9755).", "r²SCAN relaxation of the perfect supercell, and band edges in the primitive cell, in our DFT code (170 atoms): 20 s on 32 vCPUs (AMD EPYC)."]}